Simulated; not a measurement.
{"formula": "SrCaNiWO6", "space_group": "Pc", "property": "magnetic ground state among collinear orders", "method": {"name": "r²SCAN+U (U = 2.4 eV on Ni and 3 eV on W)", "program": "dft", "known_error": "On oxides and halides with a U in our tests, it told rightly whether a magnet has a net moment or is an antiferromagnet in 158 of 184, missed measured ordered moments by 0.3 μB on average, and gave an order to 10 of 11 that really have none. Its competing phases and elements may have used one too. Put on one zero, their energies agreed within 0.13 meV per atom in nine of ten, but about one magnetic run in fifty ended in another state."}, "notes": ["The moments are spins alone, and a site's is that within a sphere whose radius is about 0.4 of its atom's shortest bond.", "A label such as O2 counts that element's sites, in the structure's order.", "The values with spin–orbit coupling rest on a further run, with no atom moved and the spins started along c. All the others leave it out.", "In our tests on oxides of divalent Mn or Ni, the gap in r²SCAN with a U was mostly too narrow, by up to 1.8 eV.", "With spin–orbit coupling a gap in r²SCAN+U is usually too narrow, so it needn't be nearer the real one than the gap without."], "caution": "Some of these results are doubtful; see the notes after them.", "structure": {"cell": {"a": 5.502, "b": 5.567, "c": 9.533, "beta": 125.19}, "sites": [["Sr", "2a", 0, 0.2231, 0], ["Ca", "2a", 0.4825, 0.2964, 0.497], ["Ni", "2a", 0.2444, 0.2474, 0.7492], ["W", "2a", 0.7458, 0.2488, 0.2504], ["O", "2a", 0.0674, 0.0519, 0.2906], ["O", "2a", 0.4443, 0.462, 0.2193], ["O", "2a", 0.5091, 0.0318, 0.7074], ["O", "2a", 0.5632, 0.2711, 0.009], ["O", "2a", 0.9023, 0.2364, 0.49], ["O", "2a", 0.9916, 0.4806, 0.7847]], "relaxed_in": "r²SCAN+U (U = 2.4 eV on Ni and 3 eV on W)", "starting_structure": "a calculated one from the Alexandria database"}, "values": {"magnetic_order": "antiferromagnetic", "kind_of_order_is_decided_in_this_method": true, "net_moment_μB_per_formula_unit": 0.0, "site_moments_μB": {"Ni": [1.71, -1.71], "O2": [0.03, -0.03], "O6": [0.03, -0.03]}, "with_spin_orbit": {"sizes_of_spin_moments_μB": {"Ni": 1.71}}, "without_it_on_the_same_k_points": {"sizes_of_spin_moments_μB": {"Ni": 1.71}}, "list_of_orders": [{"order": "the ground state's order (spins opposed in 2/3 of the Ni–Ni pairs at 5.51 Å, half at 5.54 Å and none at 5.57 Å)", "energy_meV_per_magnetic_atom": -10.1}, {"order": "spins opposed in 1/3 of the Ni–Ni pairs at 5.51 Å, half at 5.54 Å and all at 5.57 Å", "energy_meV_per_magnetic_atom": -9.5}, {"order": "spins opposed in 2/3 of the Ni–Ni pairs at 5.51 Å, none at 5.54 Å and all at 5.57 Å", "energy_meV_per_magnetic_atom": -6.7}, {"order": "spins opposed in none of the Ni–Ni pairs at 5.51 Å, all at 5.54 Å and all at 5.57 Å", "energy_meV_per_magnetic_atom": -6.4}, {"order": "parallel spins", "energy_meV_per_magnetic_atom": 0}]}, "ground_state": {"method": "r²SCAN+U", "program": "dft", "energy_above_hull_meV_per_atom": 12}, "notes_on_the_results": {"notes": ["By their coarse meshes of k-points, the list's energies can be several meV off.", "Spins are opposed in 2/3 of the Ni–Ni pairs at 5.51 Å and in half at 5.54 Å. The spins form alternating (1 0 −2) layers, 4.5 Å apart.", "This is the lowest state found from 13 collinear starts. The list's distances and energies, per Ni, are from rougher runs with fewer k-points, on the structure relaxed from parallel spins. With the full k-points, and relaxed only where that promised a gain, this state lies 10.1 meV per Ni below parallel spins. Relaxing this order promised next to no gain, so its structure is the one to which the parallel start relaxed. The list leaves out further states, from −3.9 up.", "The ground state's band edges weren't searched for again with spin–orbit coupling, so its gap with that may be too wide."]}}